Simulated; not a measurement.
{"formula": "Li3Tl2Br5", "space_group": "C2/m", "property": "relaxed structure and formation energy", "method": {"name": "r²SCAN+rVV10", "program": "our DFT code"}, "notes": ["A learned potential took the relaxation's first steps, and DFT finished it. No distortion of lower symmetry was looked for, except any that an order of spins or orbitals brings, so the crystal may be unstable against one.", "The values with spin–orbit coupling rest on a further run, with no atom moved. All the others leave it out. In our tests on six compounds, our DFT code and VASP differed by 0.01 eV per atom on average in the coupling's effect on the formation energy.", "The hull is built from a list of measured and predicted phases of these elements, in the same method. Most of those were relaxed by a learned potential and then loosely by DFT, which in a few left the potential's cell as it was.", "Without spin–orbit coupling, which lowers free atoms of Tl, Pb, Bi and Po, the cohesive energy is too high.", "A label such as Li1 counts that element's sites, in the structure's order.", "The formation energy is relative to bcc Li, hcp Tl and solid Br₂.", "Our list of phases has no other structure of this formula, so none was compared.", "Without spin–orbit coupling, the gap in r²SCAN+rVV10 of a halide of Tl or Pb is typically about 10% too narrow.", "With spin–orbit coupling a gap in r²SCAN+rVV10 is usually too narrow, so it needn't be nearer the real one than the gap without."], "values": {"formation_energy_eV_per_atom": -1.405, "energy_above_hull_meV_per_atom": 18, "cohesive_energy_eV_per_atom": 3.1, "band_gap_eV": 3.46, "gap_is_direct": false, "least_direct_gap_eV": 3.81, "density_g_per_cm3": 5.12, "volume_Å3_per_atom": 26.88, "magnetic_order": "none", "formation_energy_with_spin_orbit_eV_per_atom": -1.368, "band_gap_with_spin_orbit_eV": 3.14, "least_direct_gap_with_spin_orbit_eV": 3.45, "dimensions_of_bonding": 3, "is_polar": false, "nearest_neighbours_Å": {"Li–Br": 2.48, "Tl–Br": 3.3}, "neighbours": {"Li1": "6 Br (2 at 2.81 and 4 at 2.82 Å) [LiBr₆ octahedron, angles 84 to 96°]", "Li2": "4 Br (3 at 2.48 and 1 at 2.52 Å) [LiBr₄ tetrahedron, angles 103 to 115°]", "Tl": "7 Br at 3.30 to 3.37 Å", "Br1": "2 Li at 2.48 Å (180° apart) and 4 Tl at 3.35 Å", "Br2": "3 Li (2 at 2.48 and 1 at 2.81 Å, the nearest two 115° apart) and 2 Tl at 3.36 Å", "Br3": "3 Li (1 at 2.52 and 2 at 2.82 Å) and 3 Tl (1 at 3.30 and 2 at 3.37 Å)"}, "shortest_distances_of_other_pairs_Å": {"Li–Li": 3.49, "Li–Tl": 3.94}, "lowest_mixture_of_other_formulas": [{"formula": "LiBr", "space_group": "Fm-3m", "share_of_atoms": 0.6, "formation_energy_eV_per_atom": -1.736, "structure_is_from": "the Materials Project"}, {"formula": "TlBr", "space_group": "Pm-3m", "share_of_atoms": 0.4, "formation_energy_eV_per_atom": -0.954, "structure_is_from": "the Materials Project"}], "energy_above_that_mixture_meV_per_atom": 18}, "structure": {"cell": {"a": 14.491, "b": 4.178, "c": 10.02, "beta": 117.59}, "sites": [["Li", "2a", 0, 0, 0], ["Li", "4i", 0.4365, 0, 0.6912], ["Tl", "4i", 0.1811, 0, 0.7422], ["Br", "2d", 0, 0.5, 0.5], ["Br", "4i", 0.1533, 0, 0.3021], ["Br", "4i", 0.3969, 0, 0.0651]], "relaxed_in": "r²SCAN+rVV10", "before_relaxation": {"source": "a calculated one, made by putting other elements into a structure from the Materials Project or the Crystallography Open Database and relaxing it with the learned potential PET-OMat", "space_group": "C2/m", "cell": {"a": 14.798, "b": 4.263, "c": 10.272, "beta": 116.9}, "sites": [["Li", "2a", 0, 0, 0], ["Li", "4i", 0.4397, 0, 0.694], ["Tl", "4i", 0.1827, 0, 0.7473], ["Br", "2d", 0, 0.5, 0.5], ["Br", "4i", 0.1456, 0, 0.2874], ["Br", "4i", 0.3968, 0, 0.0689]]}}, "notes_on_the_results": {"notes": ["Through its 6 Br, Li1 shares edges with 6 Li and 6 Tl, and corners with 4 Tl. Through its 4 Br, Li2 shares edges with 2 Li and 3 Tl, and corners with 3 Li (Li–Br–Li 115 to 180°) and 5 Tl. Through its 7 Br, Tl shares faces with 2 Tl, edges with 6 Li and 3 Tl, and corners with 7 Li and 2 Tl.", "The relaxed crystal is itself among the listed phases, one from Alexandria.", "No moments survive from a start with parallel spins.", "The band gap is indirect, from the zone-boundary point k = (1, 0, 0) to the zone-boundary point k = (0.5, 0.5, 0). The least direct gap lies at the zone-boundary point k = (1, 0, 0). Here k is in the reciprocal axes of the conventional cell."], "on_the_method": {"known_error": "On compounds with a large volume per atom in our tests, it missed measured formation enthalpies by 0.06 eV per atom and volumes by 1.7% on average. Its competing phases and elements may have used any of our builds. Put on one zero, their energies agreed within 0.13 meV per atom in nine of ten, but about one magnetic run in fifty ended in another state."}}, "run_times": {"relaxation_and_ground_state": ["The learned potential PET-MAD, first guess at the structure, which DFT may not use (10 atoms): 11 s on 4 vCPUs (AMD EPYC).", "Our DFT code, r²SCAN+rVV10 single point, 2 runs (10 atoms): 9 s (24 k-points) and 14 s (36 k-points, spin-polarised) on 4 vCPUs (Intel Xeon).", "Our DFT code, r²SCAN+rVV10 relaxation, 2 runs (10 atoms): 9 s (36 k-points, 7 steps) and 10 s (144 k-points, 2 steps) on 16 vCPUs (Intel Xeon).", "Our DFT code, r²SCAN+rVV10 single point with band energies (10 atoms, 36 k-points, bands at 86 k-points): 8 s on 16 vCPUs (Intel Xeon).", "Our DFT code, r²SCAN+rVV10 single point with band energies (10 atoms, 36 k-points, bands at 27 k-points): 12 s on 4 vCPUs (Intel Xeon).", "Our DFT code, r²SCAN+rVV10+SOC single point with band energies, 2 runs (10 atoms, 24 k-points): 10 s (with a search for the band edges over many further k-points) and 13 s (bands at 11 k-points) on 16 vCPUs (Intel Xeon).", "Together these used 16 vCPU-minutes."]}}